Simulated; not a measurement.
{"formula": "Mg2CoPt9", "space_group": "P4/mmm", "property": "relaxed structure and formation energy", "method": {"name": "r²SCAN", "program": "our DFT code", "known_error": "On magnetic metals in our tests, it missed measured formation enthalpies by 0.08 eV per atom and volumes by 2% on average. Its competing phases and elements may have used any of our builds. Put on one zero, their energies agreed within 0.13 meV per atom in nine of ten, but about one magnetic run in fifty ended in another state."}, "notes": ["A learned potential took the relaxation's first steps, and DFT finished it. No distortion of lower symmetry was looked for, except any that an order of spins or orbitals brings, so the crystal may be unstable against one.", "The values with spin–orbit coupling rest on a further run, with no atom moved and the spins started along c. All the others leave it out. In our tests on six compounds, our DFT code and VASP differed by 0.01 eV per atom on average in the coupling's effect on the formation energy.", "The hull is built from a list of measured and predicted phases of these elements, in the same method. Most of those were relaxed by a learned potential and then loosely by DFT, which in a few left the potential's cell as it was.", "In our tests the cohesive energies of 22 transition metals missed by 0.4 eV per atom on average, and a compound carries its elements' errors in proportion.", "The states at the Fermi level are averaged over about 0.1 eV.", "A label such as Pt1 counts that element's sites, in the structure's order.", "The formation energy is relative to hcp Mg, ferromagnetic fcc Co (lower in r²SCAN than its usual form) and fcc Pt.", "Our list of phases has no other structure of this formula, so none was compared.", "r²SCAN puts the magnetic metals Cr, Fe and Co too low in energy beside many of their compounds, so one that has been made can seem unstable, most of all where that element is among its competing phases. In our tests, the formation energies of CoSb, Co₂P, Zr₂Co, HfCo₂, FeGe, FeSi and Cr₃Si lay about 0.1 to 0.2 eV per atom above measured ones, but those of Pt's alloys with Cr or Fe (CrPt₃, FePt, FePt₃ and Fe₃Pt) lay about as far below.", "r²SCAN can give a metal moments that are too large, or that the real one lacks, and can choose the wrong order."], "values": {"formation_energy_eV_per_atom": -0.463, "energy_above_hull_meV_per_atom": 0, "cohesive_energy_eV_per_atom": 5.4, "band_gap_eV": 0.0, "states_at_fermi_level_per_eV_per_atom": 0.76, "unenhanced_sommerfeld_coefficient_mJ_per_K2_per_mol_of_atoms": 1.79, "density_g_per_cm3": 17.29, "volume_Å3_per_atom": 14.91, "magnetic_order": "antiferromagnetic", "kind_of_order_is_decided_in_this_method": true, "net_moment_μB_per_formula_unit": 0.0, "formation_energy_with_spin_orbit_eV_per_atom": -0.437, "band_gap_with_spin_orbit_eV": 0.0, "states_at_fermi_level_with_spin_orbit_per_eV_per_atom": 0.79, "dimensions_of_bonding": 3, "is_polar": false, "nearest_neighbours_Å": {"Co–Pt": 2.73, "Pt–Pt": 2.73, "Mg–Pt": 2.76}, "neighbours": {"Mg": "12 Pt (4 at 2.76, 4 at 2.77 and 4 at 2.80 Å) [cuboctahedron]", "Co": "12 Pt (8 at 2.73 and 4 at 2.76 Å) [cuboctahedron]", "Pt1": "8 Pt at 2.73 Å and 4 Co at 2.76 Å [cuboctahedron]", "Pt2": "8 Pt (4 at 2.76 and 4 at 2.78 Å) and 4 Mg at 2.77 Å [cuboctahedron]", "Pt3": "4 Mg at 2.76 Å and 8 Pt (4 at 2.78 and 4 at 2.79 Å) [cuboctahedron]", "Pt4": "2 Co at 2.73 Å, 8 Pt (2 at 2.73, 4 at 2.76 and 2 at 2.79 Å) and 2 Mg at 2.80 Å [cuboctahedron]"}, "shortest_distances_of_other_pairs_Å": {"Mg–Mg": 3.9, "Co–Co": 3.9, "Mg–Co": 3.91}, "lowest_mixture_of_other_formulas": [{"formula": "Mg3CoPt12", "space_group": "P4/mmm", "share_of_atoms": 0.849, "formation_energy_eV_per_atom": -0.501, "structure_is_from": "Alexandria"}, {"formula": "CoPt2", "space_group": "I4/mmm", "share_of_atoms": 0.091, "formation_energy_eV_per_atom": -0.152, "structure_is_from": "Alexandria"}, {"formula": "MgPt7", "space_group": "Fm-3m", "share_of_atoms": 0.061, "formation_energy_eV_per_atom": -0.348, "structure_is_from": "the Materials Project"}], "energy_above_that_mixture_meV_per_atom": -3}, "structure": {"cell": {"a": 3.901, "c": 11.759}, "sites": [["Mg", "2g", 0, 0, 0.3324], ["Co", "1a", 0, 0, 0], ["Pt", "1c", 0.5, 0.5, 0], ["Pt", "2e", 0, 0.5, 0.5], ["Pt", "2h", 0.5, 0.5, 0.3316], ["Pt", "4i", 0, 0.5, 0.162]], "relaxed_in": "r²SCAN", "before_relaxation": {"source": "a calculated one from the Alexandria database", "space_group": "P4/mmm", "cell": {"a": 3.934, "c": 11.825}, "sites": [["Mg", "2g", 0, 0, 0.3322], ["Co", "1a", 0, 0, 0], ["Pt", "1c", 0.5, 0.5, 0], ["Pt", "2e", 0, 0.5, 0.5], ["Pt", "2h", 0.5, 0.5, 0.3312], ["Pt", "4i", 0, 0.5, 0.1612]]}}, "notes_on_the_results": {"notes": ["The relaxed crystal is itself among the listed phases, one from Alexandria."]}, "run_times": {"relaxation_and_ground_state": ["The learned potential PET-OMat, first guess at the structure, which DFT may not use (12 atoms): 11 s on 4 vCPUs (Intel Xeon).", "Our DFT code, r²SCAN single point, 3 runs (12 atoms): from 12 s (256 k-points, light settings) to 22 s (256 k-points, spin-polarised, light settings) on 4 vCPUs (AMD EPYC), summing to 51 s.", "Our DFT code, r²SCAN single point, 7 runs (spin-polarised): from 9 s (24 atoms, 128 k-points, light settings) to 39 s (24 atoms, 243 k-points) on 16 vCPUs (AMD EPYC), summing to 2.8 min.", "Our DFT code, r²SCAN relaxation (12 atoms, 196 k-points, spin-polarised, 4 steps): 15 s on 16 vCPUs (AMD EPYC).", "Our DFT code, r²SCAN single point with band energies (24 atoms, 243 k-points, bands at 65 k-points, spin-polarised): 53 s on 16 vCPUs (AMD EPYC).", "Our DFT code, r²SCAN single point with density of states (24 atoms, 64 k-points, 512-point k-mesh for the density of states, spin-polarised): 36 s on 16 vCPUs (AMD EPYC).", "Our DFT code, r²SCAN+SOC single point with density of states (24 atoms, 64 k-points, 512-point k-mesh for the density of states): 94 s on 16 vCPUs (AMD EPYC).", "Together these used 1.7 vCPU-hours."]}}